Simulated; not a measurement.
{"formula": "Bi2Pd(SeO3)4", "space_group": "P2_1/c", "property": "effective masses", "method": {"name": "r²SCAN without spin–orbit coupling or phonons, as the bare bands' conductivity masses, averaged over each edge's carriers at 300 K", "program": "The DFT code and BoltzTraP2 26.3.1"}, "notes": ["A carrier's mass is the harmonic mean over directions.", "The distance to the next band is the least at one k-point, among the states within 0.1 eV of the edge.", "Spin–orbit coupling on its heavy atoms can change the masses markedly.", "Values are capped at 50 mₑ. A heavier mass is only rough, and the interpolation's noise can make it far too light.", "Coordinates of k are in the reciprocal axes of the conventional cell."], "caution": "Some of these results are doubtful; see the notes after them.", "values": {"electron_mass_mₑ": 6.1, "electron_masses_by_direction_mₑ": {"at 4° from c": 3.8, "along b": 4.8, "at 4° from the normal to the bc plane": "over 50"}, "electron_density_of_states_mass_mₑ": 6.9, "effective_density_of_conduction_states_at_300_K_per_cm3": 4.6e+20, "conduction_bottom_at": "near k = (0.31, 0, −0.13)", "distance_to_the_next_conduction_band_eV": 0.08, "hole_mass_mₑ": 13, "hole_masses_by_direction_mₑ": {"at 2° from c": 7.2, "along b": 12, "at 2° from the normal to the bc plane": "over 50"}, "hole_density_of_states_mass_mₑ": 13, "effective_density_of_valence_states_at_300_K_per_cm3": 1.2e+21, "valence_top_at": "zone-boundary point k = (0, 0.5, 0.5)", "distance_to_the_next_valence_band_eV": 0.0}, "structure": {"cell": {"a": 10.84, "b": 7.235, "c": 8.133, "beta": 109.7}, "sites": [["Bi", "4e", 0.4063, 0.122, 0.2563], ["Pd", "2a", 0, 0, 0], ["Se", "4e", 0.135, 0.1703, 0.3876], ["Se", "4e", 0.3151, 0.6738, 0.3633], ["O", "4e", 0.0647, 0.119, 0.8201], ["O", "4e", 0.1557, 0.0984, 0.194], ["O", "4e", 0.2963, 0.2178, 0.4802], ["O", "4e", 0.3257, 0.6166, 0.5698], ["O", "4e", 0.4078, 0.5151, 0.3044], ["O", "4e", 0.427, 0.6445, 0.9194]], "relaxed_in": "r²SCAN", "starting_structure": "a calculated one from the Materials Project"}, "ground_state": {"method": "r²SCAN", "program": "dft", "energy_above_hull_meV_per_atom": 0, "magnetic_order": "none"}, "notes_on_the_results": {"notes": ["The conduction band comes within 0.02 eV of its bottom at Γ too.", "Electrons, whose edge lies at a point near k = (0.31, 0, −0.13): 3.75 mₑ at 4° from c, 4.77 along b and 70 at 4° from the normal to the bc plane, with a harmonic mean of 6.11. Their band comes within 0.02 eV of that edge at Γ. Their density-of-states mass, with all bands and valleys, is 6.91 mₑ. At the edge's own wavevector, the next band lies 0.39 eV higher. Among the states within 0.1 eV of the edge, that vertical distance falls to about 0.08 eV.", "Holes, whose edge lies at the zone-boundary point k = (0, 0.5, 0.5): 7.15 mₑ at 2° from c, 12.0 along b and 100 at 2° from the normal to the bc plane, with a harmonic mean of 12.9. Their density-of-states mass, with all bands and valleys, is 13.2 mₑ. Two bands meet at the edge.", "HSE06 puts the conduction bottom at Γ, so the electrons' masses may differ from these.", "HSE06 puts the valence top at zone-boundary point k = (0.5, 0, 0), so the holes' masses may differ from these.", "The remaining notes are on the crystal's structure and ground state.", "Without spin–orbit coupling, a wide gap in r²SCAN of an oxide of Bi is typically within about 10% of the measured edge of absorption."], "on_the_method": {"known_error": "We have no test on bands as narrow as its electrons' and holes', whose masses depend strongly on the functional, and whose real carriers often hop as small polarons."}}, "run_times": {"this_property": ["r²SCAN single point with band energies, 7 runs (38 atoms, 18 k-points): from 12 s (bands at 2 k-points) to 97 s (bands at 320 k-points) on 16 vCPUs (AMD EPYC), summing to 7.1 min.", "BoltzTraP2, band interpolation and Boltzmann transport (38 atoms, 9 bands, 526 irreducible k-points): 19 s on 4 vCPUs (AMD EPYC).", "Together these used 1.9 vCPU-hours."]}}